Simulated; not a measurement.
{"material": "amorphous SiO₂/largely crystalline HfO₂ with an oxide layer of 75% Lu and 25% Zr", "family": "dipole layers between amorphous silica and largely crystalline hafnia", "design": {"dopant": "Lu", "codopant": "Zr", "share": 25}, "added_cations_1e14_per_cm2": {"Lu": 5.44, "Zr": 1.81}, "method": "Learned potentials made this structure. NEP89 quenched the two films, and PET-MAD relaxed them, and then, with every mass set to 25 u, melted the middle of the stack at 5000 K, held it at 3200 K for 4.5 ps, cooled it to 1400 K in 9 ps and then to 100 K, and relaxed it. r²SCAN at 500 eV (PAW, Γ point, dipole correction) then relaxed it for up to 12 steps, towards 0.12 eV/Å. Atoms tagged 0 stayed where the potentials put them, and those tagged 2 moved as one body. The undoped stacks' and crystalline oxides' values were calculated beforehand in the DFT code, with the same PAW files. A threshold shift is the vacuum step of a blank, which is the same stack with a layer of HfO₂, less this stack's.", "check_against_measurements": "This method missed its check: for six elements, differences between mean shifts were 0.32 V off, where 0.25 was allowed and predicting no change gives 0.44. That supports a large change's direction, and not its size. The other quantities are unchecked. No measured shift was compared for Lu. No measured shift was compared for Zr.", "limits": "There is no silicon channel, gate metal or fixed charge, and the layer was put at the interface by hand. The potentials have no explicit long-range electrostatics. PET-MAD's energies favour large dipoles more than r²SCAN's do, so it probably exaggerates differences between layers. The slab's free faces can set its gap. The melt's height is fixed by an assumed volume for each oxide, which the added thickness mostly repeats.", "note": "This is one small glass. Its step scatters from glass to glass by 0.6 to 1.2 V, depending on the layer, so only the mean of many is a prediction. A state's shares are as the DFT code divides it among the atoms, and another division would give other shares.", "zero_of_the_shifts": "The blank only adds HfO₂ to HfO₂, which should shift nothing, yet its vacuum step lies 0.26 ± 0.05 V from that of the stack with no layer, for an unknown cause. So the zero of these shifts is unsure by about that much, and those from the blank were mostly more negative than the measured ones. This layer's mean shift is negative from the blank and positive from the stack with no layer, so the calculation doesn't show which way it moves a threshold.", "threshold_shift_of_all_cells_V": {"mean": -0.255, "standard_error": 0.071, "cells": 127, "mean_from_the_stack_with_no_layer": 0.009}, "r2SCAN": {"vacuum_step_hafnia_less_silica_eV": -1.5, "slab_gap_eV": 4.044, "highest_filled_state_shares": {"O": 0.93, "Si": 0.01, "Hf": 0.01, "Lu": 0.04, "Zr": 0.01}, "lowest_empty_state_shares": {"O": 0.39, "Si": 0.0, "Hf": 0.61, "Lu": 0.0, "Zr": 0.0}, "threshold_shift_V": 0.55, "largest_force_left_eV_per_angstrom": 0.055, "dopants": {"Lu": {"effective_coordination_number": 5.03, "oxygen_bond_angstrom": 2.202, "share_of_its_oxygens_on_Si": 0.48, "share_of_its_oxygens_on_Hf": 0.57}, "Zr": {"effective_coordination_number": 3.7, "oxygen_bond_angstrom": 1.972, "share_of_its_oxygens_on_Si": 0.62, "share_of_its_oxygens_on_Hf": 0.25}}, "Si_O_Si_bridges": 40, "oxygens_on_one_Si": 16, "O_O_bonds": 0}, "structure_from_the_learned_potentials": {"cell_angstrom": [10.5, 10.5, 29.0], "elements": "O O O O Si O O Si O O O Si O O Si O O Si O O O O O O O O O O Si O Si O Si O O Si O Si O O O O Si O Si O O Si O O Si Si Si O O Si O O O O O Si Si O Si Si O Si Si Si O O O O O O O O O O Hf Hf Hf Hf Hf O Hf O O Hf Hf O O O O O O O O Hf O O O Hf Hf O Hf O O Hf Hf O Hf O O Hf O O O O O O Hf O O Hf Hf Hf O O Hf Hf Hf O Hf O O O O O O O O O O Lu O O Lu O O Lu O O O O Lu O Lu Zr Zr O Lu O O", "tags": "010000101011000010001100101101100111011101101010101010001111111000110110212121212221211122121222221122121221111222212111122112112111222211111221111111111111111111111", "positions_angstrom": [[1.927, 1.31, 7.552], [8.951, 6.073, 14.977], [3.949, 4.829, 5.781], [0.362, 1.265, 5.431], [1.901, 1.433, 5.919], [4.692, 8.739, 5.297], [9.098, 8.185, 13.24], [2.369, 4.428, 5.911], [2.408, 5.709, 15.823], [0.579, 6.617, 7.355], [10.316, 8.448, 9.813], [8.127, 5.389, 10.765], [9.398, 4.539, 7.132], [5.057, 4.369, 7.982], [8.849, 8.543, 5.977], [2.846, 0.21, 5.405], [0.624, 8.15, 17.89], [0.757, 1.27, 8.669], [10.086, 7.746, 5.255], [2.122, 8.178, 5.776], [9.415, 0.246, 13.767], [0.81, 8.866, 14.523], [7.41, 8.107, 5.344], [7.438, 3.297, 8.357], [5.484, 2.588, 9.886], [5.612, 6.641, 6.59], [4.658, 7.843, 9.284], [2.529, 8.628, 10.722], [5.364, 5.053, 6.551], [8.296, 5.908, 12.311], [5.608, 1.896, 11.355], [6.166, 9.104, 7.415], [8.04, 3.655, 6.88], [1.134, 4.01, 11.746], [0.41, 5.141, 9.453], [8.823, 8.095, 9.226], [9.86, 1.13, 7.864], [1.895, 1.628, 15.565], [6.649, 0.61, 11.507], [0.611, 2.524, 9.712], [2.357, 2.89, 5.357], [9.078, 4.051, 10.741], [10.185, 9.379, 13.422], [6.804, 4.389, 6.07], [0.171, 3.911, 10.472], [1.598, 4.3, 7.366], [5.268, 8.746, 11.537], [5.981, 8.136, 6.107], [5.452, 8.177, 16.305], [1.528, 5.65, 5.156], [6.338, 9.725, 10.725], [9.491, 1.085, 6.277], [6.123, 3.846, 9.137], [8.904, 10.156, 5.825], [3.611, 9.394, 7.603], [0.962, 7.053, 5.838], [3.316, 3.923, 13.212], [7.664, 9.009, 10.025], [8.542, 6.562, 9.698], [1.192, 0.108, 9.691], [6.646, 4.952, 10.233], [6.198, 1.897, 15.801], [4.026, 7.86, 10.792], [8.875, 8.168, 7.551], [4.966, 9.235, 8.494], [0.256, 5.11, 7.87], [3.709, 6.438, 11.397], [9.301, 6.57, 13.453], [3.306, 9.262, 6.003], [1.03, 9.251, 10.549], [5.408, 10.355, 9.517], [8.444, 2.309, 6.057], [2.501, 6.594, 23.782], [9.52, 0.145, 20.208], [2.497, 1.345, 23.785], [2.75, 8.254, 16.439], [5.999, 9.034, 23.84], [7.594, 5.195, 18.14], [4.246, 1.384, 21.83], [3.497, 7.452, 14.026], [9.5, 5.223, 22.31], [4.249, 2.637, 23.414], [0.75, 7.886, 23.412], [9.696, 4.105, 18.471], [7.748, 7.887, 23.412], [0.993, 3.11, 18.675], [0.742, 6.828, 19.585], [0.68, 0.162, 18.284], [7.748, 1.387, 21.83], [0.749, 2.636, 23.413], [0.621, 1.486, 19.745], [2.5, 9.035, 23.844], [9.364, 9.848, 16.401], [0.751, 4.108, 22.024], [0.745, 1.386, 21.828], [2.499, 3.786, 23.842], [9.498, 6.591, 23.782], [7.746, 6.636, 21.827], [9.487, 7.908, 19.87], [2.376, 9.558, 17.975], [5.997, 6.593, 23.782], [9.499, 3.782, 23.835], [2.444, 5.572, 20.114], [2.501, 10.473, 22.315], [9.464, 9.379, 18.36], [5.999, 1.344, 23.785], [5.999, 5.223, 22.311], [6.085, 3.058, 16.967], [2.514, 0.296, 16.313], [7.712, 6.793, 19.536], [4.396, 1.294, 19.682], [7.749, 9.36, 22.024], [5.999, 10.473, 22.315], [9.5, 9.031, 23.836], [6.0, 3.785, 23.839], [7.718, 1.35, 19.823], [4.247, 6.634, 21.825], [8.982, 3.248, 16.873], [7.766, 0.086, 18.345], [6.195, 2.646, 19.765], [5.92, 5.482, 20.176], [4.249, 4.108, 22.025], [4.249, 7.885, 23.412], [5.819, 7.931, 19.317], [6.165, 3.075, 12.326], [7.749, 2.637, 23.413], [6.205, 9.292, 17.71], [5.654, 4.148, 18.588], [4.249, 9.358, 22.026], [0.536, 5.609, 17.882], [4.206, 6.721, 15.736], [4.158, 6.799, 19.73], [9.501, 10.473, 22.312], [0.753, 9.359, 22.026], [2.499, 5.222, 22.312], [7.748, 4.109, 22.023], [6.01, 0.173, 20.273], [7.895, 8.029, 17.926], [2.161, 1.101, 14.003], [9.511, 5.444, 20.097], [6.719, 0.441, 16.172], [9.499, 1.341, 23.785], [0.748, 6.634, 21.828], [3.91, 3.05, 18.783], [2.512, 0.551, 20.086], [2.457, 4.298, 17.594], [4.111, 1.479, 11.769], [7.359, 2.642, 14.873], [0.785, 7.063, 15.957], [4.866, 1.923, 14.898], [4.317, 5.694, 17.937], [2.329, 2.268, 12.297], [2.581, 2.974, 16.036], [5.573, 5.222, 15.07], [0.407, 6.325, 13.392], [0.303, 1.746, 15.717], [2.382, 5.811, 12.86], [9.28, 2.634, 19.77], [2.813, 9.476, 14.602], [9.0, 1.027, 15.543], [5.122, 3.606, 13.879], [4.381, 10.3, 18.242], [7.682, 4.62, 15.916], [0.557, 9.65, 12.05], [2.633, 8.092, 19.469]]}, "structure_after_r2SCAN": {"cell_angstrom": [10.5, 10.5, 29.0], "elements": "O O O O Si O O Si O O O Si O O Si O O Si O O O O O O O O O O Si O Si O Si O O Si O Si O O O O Si O Si O O Si O O Si Si Si O O Si O O O O O Si Si O Si Si O Si Si Si O O O O O O O O O O Hf Hf Hf Hf Hf O Hf O O Hf Hf O O O O O O O O Hf O O O Hf Hf O Hf O O Hf Hf O Hf O O Hf O O O O O O Hf O O Hf Hf Hf O O Hf Hf Hf O Hf O O O O O O O O O O Lu O O Lu O O Lu O O O O Lu O Lu Zr Zr O Lu O O", "tags": "010000101011000010001100101101100111011101101010101010001111111000110110212121212221211122121222221122121221111222212111122112112111222211111221111111111111111111111", "positions_angstrom": [[1.927, 1.31, 7.552], [8.739, 6.073, 14.939], [3.949, 4.829, 5.781], [0.362, 1.265, 5.431], [1.901, 1.433, 5.919], [4.692, 8.739, 5.297], [8.95, 8.136, 13.135], [2.369, 4.428, 5.911], [2.192, 5.635, 15.75], [0.579, 6.617, 7.355], [10.292, 8.433, 9.789], [8.057, 5.366, 10.718], [9.398, 4.539, 7.132], [5.057, 4.369, 7.982], [8.849, 8.543, 5.977], [2.846, 0.21, 5.405], [0.338, 8.131, 17.808], [0.757, 1.27, 8.669], [10.086, 7.746, 5.255], [2.122, 8.178, 5.776], [9.227, 0.196, 13.639], [0.585, 8.838, 14.516], [7.41, 8.107, 5.344], [7.438, 3.297, 8.357], [5.488, 2.536, 9.855], [5.612, 6.641, 6.59], [4.644, 7.835, 9.273], [2.501, 8.634, 10.69], [5.364, 5.053, 6.551], [8.203, 5.834, 12.273], [5.573, 1.873, 11.341], [6.166, 9.104, 7.415], [8.04, 3.655, 6.88], [1.0, 4.014, 11.751], [0.393, 5.15, 9.454], [8.79, 8.087, 9.223], [9.86, 1.13, 7.864], [1.7, 1.584, 15.451], [6.596, 0.579, 11.539], [0.615, 2.534, 9.706], [2.357, 2.89, 5.357], [9.001, 4.024, 10.651], [10.027, 9.333, 13.359], [6.804, 4.389, 6.07], [0.098, 3.909, 10.442], [1.598, 4.3, 7.366], [5.227, 8.708, 11.532], [5.981, 8.136, 6.107], [5.187, 8.126, 16.26], [1.528, 5.65, 5.156], [6.305, 9.697, 10.744], [9.491, 1.085, 6.277], [6.104, 3.815, 9.124], [8.904, 10.156, 5.825], [3.611, 9.394, 7.603], [0.962, 7.053, 5.838], [3.174, 3.88, 13.124], [7.637, 8.996, 10.03], [8.501, 6.549, 9.676], [1.156, 0.126, 9.726], [6.574, 4.946, 10.208], [5.951, 1.816, 15.774], [3.986, 7.835, 10.772], [8.875, 8.168, 7.551], [4.966, 9.235, 8.494], [0.256, 5.11, 7.87], [3.615, 6.419, 11.367], [9.149, 6.535, 13.422], [3.306, 9.262, 6.003], [0.995, 9.234, 10.536], [5.389, 10.344, 9.531], [8.444, 2.309, 6.057], [2.21, 6.583, 23.718], [9.232, 0.12, 20.142], [2.206, 1.334, 23.721], [2.51, 8.181, 16.392], [5.707, 9.024, 23.776], [7.325, 5.171, 18.06], [3.955, 1.374, 21.766], [3.296, 7.385, 13.982], [9.208, 5.212, 22.246], [3.958, 2.627, 23.351], [0.459, 7.876, 23.348], [9.454, 4.086, 18.42], [7.456, 7.876, 23.348], [0.736, 3.084, 18.638], [0.475, 6.82, 19.513], [0.413, 0.142, 18.215], [7.457, 1.376, 21.766], [0.458, 2.626, 23.349], [0.339, 1.45, 19.679], [2.208, 9.024, 23.78], [9.084, 9.894, 16.335], [0.459, 4.098, 21.96], [0.454, 1.375, 21.764], [2.208, 3.775, 23.778], [9.206, 6.58, 23.718], [7.455, 6.626, 21.764], [9.214, 7.889, 19.795], [2.096, 9.514, 17.886], [5.706, 6.583, 23.718], [9.208, 3.772, 23.772], [2.163, 5.547, 20.059], [2.21, 10.462, 22.252], [9.184, 9.373, 18.278], [5.707, 1.334, 23.721], [5.708, 5.212, 22.247], [5.894, 2.958, 16.958], [2.249, 0.239, 16.226], [7.435, 6.773, 19.462], [4.106, 1.26, 19.617], [7.457, 9.349, 21.96], [5.708, 10.463, 22.251], [9.208, 9.02, 23.772], [5.708, 3.774, 23.775], [7.427, 1.326, 19.76], [3.956, 6.624, 21.761], [8.824, 3.28, 16.769], [7.48, 0.076, 18.278], [5.906, 2.626, 19.741], [5.641, 5.446, 20.112], [3.957, 4.097, 21.961], [3.957, 7.874, 23.348], [5.539, 7.896, 19.271], [6.1, 3.068, 12.307], [7.458, 2.627, 23.349], [5.925, 9.275, 17.641], [5.398, 4.098, 18.532], [3.958, 9.347, 21.962], [0.299, 5.586, 17.821], [3.984, 6.648, 15.703], [3.886, 6.766, 19.663], [9.209, 10.462, 22.249], [0.462, 9.348, 21.962], [2.208, 5.212, 22.248], [7.457, 4.099, 21.959], [5.722, 0.146, 20.207], [7.611, 8.015, 17.868], [2.028, 1.058, 13.901], [9.224, 5.425, 20.034], [6.371, 0.326, 16.114], [9.208, 1.33, 23.721], [0.457, 6.623, 21.764], [3.651, 3.015, 18.703], [2.225, 0.532, 20.039], [2.202, 4.247, 17.532], [4.063, 1.491, 11.752], [7.141, 2.542, 14.86], [0.561, 6.969, 15.889], [4.639, 1.901, 14.845], [4.055, 5.653, 17.87], [2.211, 2.218, 12.174], [2.378, 2.906, 15.985], [5.359, 5.15, 15.05], [0.254, 6.286, 13.431], [0.104, 1.732, 15.529], [2.234, 5.764, 12.814], [8.991, 2.596, 19.665], [2.612, 9.402, 14.538], [8.801, 1.032, 15.391], [4.96, 3.553, 13.813], [4.085, 10.253, 18.191], [7.464, 4.589, 15.864], [0.506, 9.572, 12.048], [2.349, 8.052, 19.396]]}, "run_times": ["melt and quench of 2 cells with the learned potential PET-MAD, 64 runs (165 atoms): 2,137 to 4,841 s each on 4 vCPUs (AMD EPYC, Intel Xeon).", "r²SCAN relaxation, 127 runs (165 atoms): 140 to 736 s each on 16 vCPUs (AMD EPYC, Intel Xeon).", "HSE06 single point, 4 runs (165 atoms): 404 to 910 s each on 16 vCPUs (AMD EPYC, Intel Xeon)."]}